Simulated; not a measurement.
{"formula": "Cd3ZnTe4", "space_group": "P-43m", "property": "point defect", "of": {"defect": "Zn vacancy"}, "method": {"name": "r²SCAN+rVV10 supercell at one k-point, searched from several starting structures in PBEsol, corrected for its size, and set against HSE06's band edges", "program": "VASP 6.6.1, with our DFT code for the band edges and the permittivity, and pydefect 0.10.1 for the correction", "known_error": "This sort of defect wasn't checked systematically, but donors' levels deeper than 0.1 eV were 0.4 eV from measured ones on average, and anion vacancies' 0.6 eV, and localised holes were up to 0.8 eV too deep; formation energies were 0.5 eV off for Schottky and Frenkel pairs, nearly all in halides, and a like calculation of neutral oxygen vacancies was 0.8 eV off."}, "notes": ["Charges from +4 to −2 were calculated, in a supercell of 48 atoms whose images lie 11.1 Å apart. There, at one mean-value k-point, away from Γ, VASP relaxed 25 defect structures with PBEsol, and then, with r²SCAN+rVV10, the best at each charge that the defect held. A relaxation stops, often at its first step in the second functional, once it is predicted to gain under 4 meV more in the first or 8 meV in the second, and that gain is counted. One that runs out of steps may have up to 50 meV left. The size correction (after Kumagai and Oba) uses a static permittivity of 10.5.", "At a charge of 0 or above, the vacancy's holes can bond the anions around it in many ways. So further starting structures brought those anions together, or moved one towards the empty site. The most promising new structures, if any, were also relaxed in r²SCAN+rVV10, and count where it finds them clearly lower. A still lower one isn't ruled out.", "The remaining notes are on the crystal's structure and ground state.", "The gap in r²SCAN+rVV10 is typically 20 to 30% too narrow, by our tests.", "With spin–orbit coupling a gap in r²SCAN+rVV10 is usually too narrow, so it needn't be nearer the real one than the gap without."], "caution": "Some of these results are doubtful; see the notes after them.", "values": {"host_band_gap_eV": 1.71, "stable_charges": [-1, -2], "further_charges_may_be_stable": true, "transition_levels": [{"charges": "-1/-2", "above_valence_band_eV": null, "below_conduction_band_eV": null}], "formation_energy_with_fermi_level_at_valence_band_top_eV": {"+2": 1.83, "-1": null, "-2": 2.61}, "formation_energy_with_fermi_level_in_mid_gap_eV": 0.9, "growth_for_these_energies": {"favours_the_defect": "most", "chemical_potentials_from_elements_at_0_K_eV": {"Zn": -1.07}, "in_equilibrium_with": ["the phases into which the crystal would decompose, in its place", "elemental Te", "solid ZnTe from the Materials Project"]}, "opposite_growth": {"chemical_potentials_from_elements_at_0_K_eV": {"Zn": -0.04}, "in_equilibrium_with": ["the phases into which the crystal would decompose, in its place", "elemental Cd", "solid CdTe from the Materials Project", "solid ZnTe from the Materials Project"], "adds_to_formation_energy_eV": 1.03}, "unpaired_electrons": {"-1": 1, "-2": 0}}, "structure": {"cell": {"a": 6.406}, "sites": [["Cd", "3c", 0, 0.5, 0.5], ["Zn", "1a", 0, 0, 0], ["Te", "4e", 0.2393, 0.2393, 0.2393]], "relaxed_in": "r²SCAN+rVV10", "starting_structure": "an ordered model of a disordered alloy, made by putting other elements into a structure from the Materials Project or the Crystallography Open Database and relaxing it with the learned potential PET-OMat"}, "ground_state": {"method": "r²SCAN+rVV10", "program": "our DFT code", "energy_above_hull_meV_per_atom": 8, "magnetic_order": "none"}, "notes_on_the_results": {"notes": ["Aligned by the mean electrostatic potential, HSE06's valence-band top lies 0.23 eV below r²SCAN+rVV10's, and its conduction-band bottom 0.20 eV above r²SCAN+rVV10's, whose gap is 1.28 eV with the supercell's settings. These values leave out spin–orbit coupling, which narrows the ground state's gap by 0.26 eV. Unless it is said below, a deep level stays put while those edges move, so its depth changes by that edge's shift.", "With r²SCAN+rVV10, VASP also ran the states that are stable or nearly so in a larger supercell, of 96 atoms whose images lie 15.7 Å apart, but at a charge of −1, a carrier that was held in the first cell didn't stay localised there. So they all keep the first cell's energies, of which that state's is less sure than usual.", "The charges' crossing (+2/−2) lies 0.20 eV above the valence-band top.", "At a charge of −2, its 4 nearest Te (at first 2.66 Å away) move about 0.15 Å inwards. At a charge of +2, one Te atom nearby moves 3.3 Å, into the empty site, and then has 3 Te at 2.95 Å. At a charge of −1 the defect has the localised hole. 60% of its orbital is on one Te. The Te's 3 bonds to Cd, of 2.77 Å, lengthen by 0.07 Å. The Te moves 0.46 Å relative to those neighbours.", "At a charge of 0 it or the atoms near it can rearrange, but the best such structure that was found misses being stable by 0.04 eV where it comes nearest: its 4 nearest Te (at first 2.66 Å away) move by 0.1 to 0.6 Å inwards, and two Te have formed a bond of 2.85 Å.", "These energies put the crystal 8 meV per atom above its competing phases of other formulas, which is within the functional's error, so it is taken as level with them, which narrows the chemical potentials' range or fixes them.", "The following capture's numbers are only for information, and aren't settled, since the energy of one of its two charges isn't. At a charge of −1 the defect can capture an electron from the conduction-band bottom, which frees 1.16 eV. The atoms then move, by 7.6 amu^½ Å in mass-weighted distance, and give 0.39 eV to phonons, so the emission peaks at 0.77 eV. Of that relaxation, 0.10 eV is the correction for the cell's size, mostly for the ions' polarisation beyond it. The motion and its forces are only those within the cell. By the forces that set off that motion, the phonons' mean energy is 10 meV, and so the Huang–Rhys factor is 39. That makes the band 0.15 eV wide at half its height in the cold, and 0.34 eV at 300 K. The two states' parabolas cross 0.37 eV up, which is the classical barrier to capture without light. Any error in HSE06's gap passes into these energies.", "At a charge of −1 the hole was trapped only in the first supercell, so it may be shallow, and that charge's energy and levels aren't settled. Whether a charge more positive than −1 is stable isn't known, since that turns on an energy that this method can't give.", "These numbers aren't settled, and are only for information. With the Fermi level at the valence-band top, the formation energy came out at 2.66 eV at a charge of +4, 2.03 eV at +3, 2.28 eV at +1, 2.02 eV at 0 and 2.06 eV at −1. A localised carrier's energy is from an orbital of the distorted cell without it, and moves with its band edge from r²SCAN to HSE06. Counted from the valence-band top, the runs put the level (+2/−1) at 0.08 eV and the level (−1/−2) at 0.55 eV.", "With the Fermi level less than 0.41 eV below the conduction-band bottom its energy is below zero, so it would form until it had pushed the Fermi level back.", "At a charge of +2 it has in effect become Te on Zn's site beside a vacancy of Te. No barrier to that change was calculated, so a plain vacancy may persist, with other levels. Only the nearest neighbours are listed, so longer bonds may be left out."]}, "run_times": {"this_property": ["Our DFT code, r²SCAN single point, 2 runs (8 atoms): 6 s (32 k-points) and 8 s (128 k-points) on 4 vCPUs (AMD EPYC).", "Our DFT code, r²SCAN single point with band energies, 3 runs (8 atoms): from 8 s (32 k-points, bands at 19 k-points) to 10 s (5×5×5 k-mesh, bands at 4 k-points) on 4 vCPUs (AMD EPYC), summing to 26 s.", "Our DFT code, HSE06 single point with band energies (8 atoms, 54 k-points, bands at 1 k-point): 37 s on 16 vCPUs (AMD EPYC).", "Our DFT code, r²SCAN DFPT Γ-point phonons, permittivity and Born charges with their ground state (8 atoms, 5×5×5 k-mesh, 7×7×7 k-mesh for the density and further k-points of its own for the field's response): 77 s on 16 vCPUs (AMD EPYC).", "pydefect, finite-size charge corrections, 42 runs: 2 to 3 s each on 4 vCPUs, summing to 85 s.", "Its runs, timed or not, include those on the perfect crystal, and any on an element, but not those behind its hull of competing phases."]}}